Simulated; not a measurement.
{"formula": "KTlMn2Br6", "space_group": "C2/c", "property": "Bader charges", "method": {"name": "r²SCAN+U+rVV10 (U = 1.7 eV on Mn), with Bader's analysis of the density", "program": "our DFT code", "known_error": "In our tests on over 100 crystals, our DFT code's and VASP's mean charges of an element differed by 0.01 e in the median, and by about 0.3 e at most, in perchlorates, where our DFT code's match a calculation with all the electrons."}, "notes": ["A Bader charge is not an oxidation state: in a salt it's usually smaller, and in an alloy it also counts how the atoms share the space.", "Our own script averages the atoms' charges, and gives any maximum of the density on a bond between two like atoms of a non-metal or metalloid to those atoms.", "The values leave out spin–orbit coupling.", "The remaining notes are on the crystal's structure and ground state.", "In our tests on five chlorides and bromides, the gap in r²SCAN with a U was up to 1.5 eV too narrow.", "With spin–orbit coupling a gap in r²SCAN+U+rVV10 is usually too narrow, so it needn't be nearer the real one than the gap without.", "r²SCAN+U+rVV10 can choose the wrong magnetic order, or give one to a crystal that really has none."], "caution": "The crystal's structure or ground state is in some doubt; see the notes after the results.", "structure": {"cell": {"a": 14.953, "b": 11.758, "c": 7.732, "beta": 104.34}, "sites": [["K", "4e", 0, 0.1736, 0.25], ["Tl", "4e", 0, 0.5445, 0.25], ["Mn", "8f", 0.2024, 0.1095, 0.7347], ["Br", "8f", 0.1338, 0.3608, 0.1122], ["Br", "8f", 0.1374, 0.2923, 0.6014], ["Br", "8f", 0.1299, 0.0365, -0.0121]], "relaxed_in": "r²SCAN+U+rVV10 (U = 1.7 eV on Mn)", "starting_structure": "a calculated one from the Alexandria database"}, "values": {"mean_charges_e": {"K": 0.85, "Tl": 0.68, "Mn": 1.32, "Br": -0.7}, "mean_basin_volumes_Å3": {"K": 21.5, "Tl": 30.9, "Mn": 15.4, "Br": 40.7}}, "ground_state": {"method": "r²SCAN+U+rVV10", "program": "our DFT code", "energy_above_hull_meV_per_atom": 91, "magnetic_order": "antiferromagnetic"}, "notes_on_the_results": {"notes": ["The remaining notes are on the crystal's structure and ground state.", "The crystal's relaxation moved far from the starting structure.", "The ground state's band edges weren't searched for again with spin–orbit coupling, so its gap with that may be too wide."]}, "run_times": {"this_property": ["Our DFT code, r²SCAN+U+rVV10 single point with Bader charges (40 atoms, 32 k-points, spin-polarised): 2.6 min on 16 vCPUs (Intel Xeon)."]}}